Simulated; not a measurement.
{"formula": "Ca2Al2Hf2O9", "space_group": "Pbcn", "property": "point defect", "of": {"defect": "Hf vacancy"}, "method": {"name": "r²SCAN supercell at one k-point, searched from several starting structures in PBEsol, corrected for its size, and set against HSE06's band edges", "program": "VASP 6.6.1, with our DFT code for the band edges and the permittivity, and pydefect 0.10.1 for the correction"}, "notes": ["Charges from +4 to −4 were calculated, in a supercell of 120 atoms whose images lie 10.6 Å apart. There, at one mean-value k-point, away from Γ, VASP relaxed 96 defect structures with PBEsol, and then, with r²SCAN, the best at each charge that the defect held. A relaxation stops, often at its first step in the second functional, once it is predicted to gain under 4 meV more in the first or 8 meV in the second, and that gain is counted. One that runs out of steps may have up to 50 meV left. The size correction (after Kumagai and Oba) uses a static permittivity of 10.1 to 13.8 by axis.", "Only the nearest neighbours are listed, so longer bonds may be left out.", "The remaining notes are on the crystal's structure and ground state.", "The gap in r²SCAN is typically 20 to 30% too narrow, by our tests."], "caution": "Some of these results are doubtful; see the notes after them.", "values": {"stable_charges": null, "transition_levels": null, "formation_energy_with_fermi_level_at_valence_band_top_eV": null, "formation_energy_with_fermi_level_in_mid_gap_eV": null}, "structure": {"cell": {"a": 9.074, "b": 5.53, "c": 14.904}, "sites": [["Ca", "8d", 0.0643, 0.1392, 0.1442], ["Al", "8d", 0.1586, 0.3073, 0.528], ["Hf", "8d", 0.1537, 0.3587, 0.8326], ["O", "4c", 0, 0.4816, 0.25], ["O", "8d", 0.0125, 0.2318, 0.9266], ["O", "8d", 0.1636, 0.3108, 0.4095], ["O", "8d", 0.1645, 0.0309, 0.7724], ["O", "8d", 0.2279, 0.4227, 0.0723]], "relaxed_in": "r²SCAN", "starting_structure": "a guess, made by putting other elements into another crystal's structure, and relaxing or resizing it with learned potentials"}, "ground_state": {"method": "r²SCAN", "program": "our DFT code", "energy_above_hull_meV_per_atom": 0, "magnetic_order": "none"}, "notes_on_the_results": {"notes": ["The band edges are HSE06's, by our DFT code, 6.8 eV apart. Aligned by the mean electrostatic potential, HSE06's valence-band top lies 0.75 eV below r²SCAN's, and its conduction-band bottom 0.37 eV above r²SCAN's, whose gap is 5.72 eV with the supercell's settings. These values leave out spin–orbit coupling, which hardly changes the ground state's gap. Unless it is said below, a deep level stays put while those edges move, so its depth changes by that edge's shift.", "The defect's levels aren't settled, since at a charge of −2 a run didn't finish or didn't settle.", "The study goes on without counting those runs of the defect, so none of the numbers below is settled. That leaves no calculated state at a charge of −2, though one there may be stable. It may lie far lower, so any formation energy below may be far too high, and any charge beyond those that were calculated is a guess. As the Fermi level rises through the gap, the defect's charge goes from +4 to +2, then +1, then 0, then −3, then −4. (+4/+2) lies 0.51 eV above the valence-band top and 6.34 eV below the conduction-band bottom. It takes more than one electron at once (negative U), and there the charge +3 lies 0.37 eV higher. (+2/+1) lies 0.76 eV above the valence-band top and 6.09 eV below the conduction-band bottom. (+1/0) lies 1.90 eV above the valence-band top and 4.94 eV below the conduction-band bottom. (0/−3) isn't settled: at a charge of −2, a state that holds its hole may be missing. The charge of 0 may not be stable at all, since the state at a charge of −2 may lie lower. (−3/−4) lies 3.25 eV above the valence-band top and 3.60 eV below the conduction-band bottom: its hole traps itself on a single O (one with 1 Al and 2 Ca neighbours). That comes from the closed shell's own orbital, counted from the band edge, which avoids the self-interaction that spreads such a carrier. This level moves with that edge, so HSE06's shift is no part of its depth.", "At a charge of −4, its 6 nearest O (at first 2.02 to 2.22 Å away) move by 0.2 to 0.6 Å outwards. At a charge of 0, one O atom nearby moves 1.8 Å, into the empty site, and then has 2 O at 1.46 to 1.50 Å. At a charge of +1, with one unpaired electron and 90% of the atoms' spin on four O, one O atom nearby moves 2.3 Å, into the empty site, and then has 2 O at 1.40 Å. At a charge of +2, one O atom nearby moves 2.4 Å, into the empty site, and then has 2 O at 1.37 Å. At a charge of +4, one O atom nearby moves 2.7 Å, into the empty site, and then has 2 O at 1.36 Å, and 5 atoms have between them formed 3 O–O bonds of 1.34 to 1.51 Å. At a charge of −3 the defect has the trapped hole. 86% of its orbital is on one O. The O's bond to Al, of 1.71 Å, lengthens by 0.07 Å, and its 2 bonds to Ca, of 2.29 to 2.38 Å, lengthen by between 0.17 and 0.30 Å.", "Formation energy, not settled: 3.13 eV with the Fermi level in mid-gap (3.49 eV at the valence-band top and −10.56 eV at the conduction-band bottom), under the conditions of growth that favour the defect most, with a chemical potential, counted from the element at 0 K, of −9.49 eV for Hf, in equilibrium with O₂ gas at 1000 K and 1 bar, solid CaHfO₃ from the Materials Project and solid CaAl₂O₄ from the Materials Project. Under the conditions that favour it least, it costs 8.72 eV more. Where the energy is below zero, the defect would form until it had moved the Fermi level.", "At a charge of −3 the defect can capture an electron from the conduction-band bottom, which frees 3.60 eV. Its luminescence isn't settled, since its levels aren't, so these numbers are only for information. The atoms then move, by 2.8 amu^½ Å in mass-weighted distance, and give 1.27 eV to phonons, so the emission peaks at 2.33 eV. Of that relaxation, 0.37 eV is the correction for the cell's size, mostly for the ions' polarisation beyond it. The motion and its forces are only those within the cell. By the forces that set off that motion, the phonons' mean energy is 66 meV, and so the Huang–Rhys factor is 19. That makes the band 0.68 eV wide at half its height in the cold, and 0.74 eV at 300 K. The two states' parabolas cross 1.1 eV up, which is the classical barrier to capture without light. Any error in HSE06's gap passes into these energies.", "At a charge of 0 and −2 at least one starting structure didn't settle, or rearranged the whole cell, and is left out. At a charge of −2 or above, the vacancy's holes can bond the anions around it in many ways. So further starting structures brought those anions together, or moved one towards the empty site. The most promising new structures, if any, were also relaxed in r²SCAN, and count where it finds them clearly lower. A still lower one isn't ruled out.", "These further numbers aren't settled. By r²SCAN's own states, at +4, +3, +2, +1, 0, −1, −3 and −4, without the trapped one, (0/−3) lies 2.36 eV above the valence-band top."], "on_the_method": {"known_error": "This sort of defect wasn't checked systematically, but donors' levels deeper than 0.1 eV were 0.4 eV from measured ones on average, and anion vacancies' 0.6 eV; formation energies were 0.5 eV off for Schottky and Frenkel pairs, nearly all in halides, and a like calculation of neutral oxygen vacancies was 0.8 eV off."}}, "run_times": {"this_property": ["Our DFT code, HSE06 single point with band energies (60 atoms, 8 k-points, bands at 2 k-points): 2.5 min on 32 vCPUs (AMD EPYC).", "Our DFT code, r²SCAN single point with band energies (60 atoms, 30 k-points, bands at 4 k-points): 24 s on 16 vCPUs (Intel Xeon).", "Our DFT code, r²SCAN DFPT Γ-point phonons, permittivity and Born charges with their ground state (60 atoms, 12 k-points, further k-points of its own for the field's response): 6.5 min on 16 vCPUs (Intel Xeon).", "pydefect, finite-size charge corrections, 100 runs: 2 to 4 s each on 4 vCPUs, summing to 4.0 min.", "Its runs, timed or not, include those on the perfect crystal, and any on an element, but not those behind its hull of competing phases."]}}